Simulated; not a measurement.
{"formula": "Ti2GeSi3", "space_group": "Pmmn", "property": "dilute substitutional solute", "of": {"solute": "As"}, "method": {"name": "r²SCAN supercell, relaxed in a fixed cell and corrected for its strain", "program": "dft", "known_error": "In pure non-magnetic metals, plain r²SCAN missed 22 measured heats of solution by 0.13 eV on average and up to 0.5, 32 changes of volume by 0.6 Å³ and up to 3.8, with transition metals' the worst, and 18 bindings with a vacancy by 0.07 eV and up to 0.2, and all three heats at saturation were 0.3 to 0.7 eV too high; no compound was checked."}, "notes": ["One atom of As took the place of one of Ge or Si or Ti in a supercell of 96 atoms that repeats every 10.1 Å, and the atoms were relaxed in the fixed cell. Each of six unlike sites was calculated.", "No site between the atoms was calculated. Each relaxation kept its starting symmetry, so a lower form with less would have been missed. Zero-point motion and the entropy of vibrations are left out.", "An element's sites are numbered in the order in which the structure lists them."], "structure": {"origin_choice": 2, "cell": {"a": 3.553, "b": 3.582, "c": 13.816}, "sites": [["Ti", "2a", 0.25, 0.25, 0.1443], ["Ti", "2b", 0.25, 0.75, 0.3567], ["Ge", "2a", 0.25, 0.25, 0.8074], ["Si", "2a", 0.25, 0.25, 0.4999], ["Si", "2b", 0.25, 0.75, 0], ["Si", "2b", 0.25, 0.75, 0.6856]], "relaxed_in": "r²SCAN", "starting_structure": "an ordered model of a disordered alloy, made by putting other elements into a structure from the Materials Project or the Crystallography Open Database and relaxing it with the learned potential PET-OMat"}, "values": {"replaces": "Ge", "heat_of_solution_from_its_element_eV": 0.12, "chemical_potential_of_the_replaced_atom_for_that_heat_from_its_element_eV": 0.0, "heat_of_solution_at_saturation_eV": 0.69, "change_of_volume_Å3_per_solute_atom": 0.3}, "ground_state": {"method": "r²SCAN", "program": "dft", "energy_above_hull_meV_per_atom": 38, "magnetic_order": "none"}, "notes_on_the_results": {"notes": ["Its heat of solution on Ge is 0.12 eV, counted from black As (space group Cmce, not its usual form). That is for the growth of the host that favours the solute most, with a chemical potential, counted from the element at 0 K, of 0.00 eV for Ge, in equilibrium with solid TiSi₂ from the Materials Project and solid TiSi from the Materials Project. It would be 0.28 eV on Si2, 0.34 eV on Si3, 0.44 eV on Si1, 3.09 eV on Ti1 and 3.37 eV on Ti2, in the growth that favours each. At saturation the heat on Ge is 0.69 eV, with chemical potentials, counted from the elements at 0 K, of −0.58 eV for As and 0.00 eV for Ge, in equilibrium with elemental Ge, solid TiSi₂ from the Materials Project and solid TiAs from the Materials Project. The higher that is, the less dissolves. The host lies 38 meV per atom above its competing phases, which set the chemical potentials. Its own atoms' are on average that much higher, and one element's may be several times that, which would shift the heats.", "Relaxing moves the nearest atoms: 2 Si by 0.09 Å outwards on average; 6 Ti by 0.01 Å inwards on average. By the cell's stress and the host's bulk modulus, each atom of As would swell the crystal by 0.3 Å³, or 2% of a mean atom's volume. No moment was put on the solute."]}, "run_times": {"this_property": ["Choice of a supercell: 3 s on 16 vCPUs (AMD EPYC).", "r²SCAN single point, 15 runs: from 12 s (12 atoms, 864 k-points) to 4.0 min (96 atoms, 16 k-points, spin-polarised) on 16 vCPUs, summing to 32 min.", "r²SCAN relaxation in a fixed cell, 12 runs (96 atoms, 16 k-points): from 57 s (4 steps) to 1.9 min (7 steps) on 16 vCPUs (AMD EPYC), summing to 16 min.", "Together these used 13 vCPU-hours.", "Its runs, timed or not, include those on the perfect crystal, but not any shared ones behind its elements' energies and its competing phases."]}}